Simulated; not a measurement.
{"formula": "Al5O3N3", "space_group": "Pmm2", "property": "Seebeck coefficient against doping and temperature", "of": {"carriers": "electrons"}, "method": {"name": "Boltzmann equation at a constant relaxation time, on r²SCAN's bands with spin–orbit coupling", "program": "The DFT code and BoltzTraP2 26.3.1", "known_error": "In our only tests with gaps over 1 eV in r²SCAN, on three oxides and TiCoSb, whose gaps reach 2.2 eV, it fell short of all 14 measured coefficients, typically by a third. Our checks add no k-points between the lines that a note describes, so a value can occasionally be off by several times what they show, above all where many bands cross near an edge, as in a supercell."}, "notes": ["Each mass is that of one parabolic band with as many electrons and the same conductivity or Seebeck coefficient.", "The values without an axis are for grains of all orientations side by side.", "While one sign of carrier conducts, the coefficient depends on how the relaxation time changes with energy, and not on its length. The second set of values has scattering in proportion to the density of states, which in doped crystals missed measurements by more, nearly always falling short, and sometimes had the wrong sign.", "Doping only moves the Fermi level in the static crystal's bands, which is crude at 10²¹ per cm³. Phonon drag and polarons are left out, and whether the crystal can be so doped or so heated isn't calculated.", "The remaining notes are on the crystal's structure and ground state.", "The gap in r²SCAN is typically 20 to 30% too narrow, by our tests."], "values": {"net_doping_per_cm3": [1e+18, 1e+19, 1e+20, 1e+21], "seebeck_coefficient_microvolt_per_K": {"300 K": [-447, -256, -101, -34], "600 K": [-550, -354, -173, -63], "900 K": [-612, -415, -227, -90]}, "seebeck_coefficient_with_scattering_by_density_of_states_microvolt_per_K": {"300 K": [-381, -194, -63, -16], "600 K": [-482, -288, -117, -28], "900 K": [-540, -344, -160, -43]}, "seebeck_coefficient_by_axis_microvolt_per_K": {"a": {"300 K": [-447, -256, -102, -38], "600 K": [-553, -357, -177, -69], "900 K": [-619, -422, -234, -97]}, "b": {"300 K": [-450, -259, -97, -21], "600 K": [-542, -345, -158, -42], "900 K": [-591, -394, -202, -64]}, "c": {"300 K": [-446, -255, -102, -33], "600 K": [-552, -355, -176, -63], "900 K": [-615, -418, -230, -92]}}, "conductivity_over_relaxation_time_1e18_per_ohm_m_s": {"300 K": [0.053, 0.54, 5.4, 45], "600 K": [0.053, 0.53, 5.3, 45], "900 K": [0.052, 0.51, 5.1, 44]}, "conductivity_over_relaxation_time_by_axis_1e18_per_ohm_m_s": {"a": {"300 K": [0.062, 0.62, 6.3, 59], "600 K": [0.062, 0.62, 6.2, 59], "900 K": [0.061, 0.61, 6.1, 58]}, "b": {"300 K": [0.032, 0.33, 3.4, 17], "600 K": [0.032, 0.32, 3.1, 17], "900 K": [0.029, 0.29, 2.7, 17]}, "c": {"300 K": [0.066, 0.66, 6.6, 59], "600 K": [0.066, 0.66, 6.5, 58], "900 K": [0.064, 0.64, 6.4, 58]}}, "fermi_level_above_the_conduction_band_bottom_eV": {"300 K": [-0.06, 0.0, 0.11, 0.4], "600 K": [-0.19, -0.07, 0.08, 0.4], "900 K": [-0.34, -0.16, 0.04, 0.38]}, "conductivity_mass_in_electron_masses": {"300 K": [0.53, 0.53, 0.52, 0.62], "600 K": [0.53, 0.53, 0.54, 0.63], "900 K": [0.55, 0.55, 0.56, 0.64]}, "seebeck_mass_in_electron_masses": {"300 K": [0.7, 0.71, 0.78, 1.1], "600 K": [0.78, 0.78, 0.81, 1.1], "900 K": [0.84, 0.84, 0.87, 1.1]}, "highest_power_factor_over_relaxation_time_1e10_W_per_m_K2_s": {"300 K": 5.6, "600 K": 18, "900 K": 36}, "doping_at_that_power_factor_per_cm3": {"300 K": 8e+19, "600 K": 9e+20, "900 K": 9e+20}, "seebeck_coefficient_at_that_power_factor_microvolt_per_K": {"300 K": -116, "600 K": -66, "900 K": -95}, "with_a_coefficient_of_at_least_100_microvolt_per_K": {"highest_power_factor_over_relaxation_time_1e10_W_per_m_K2_s": {"600 K": 17, "900 K": 36}, "doping_at_that_power_factor_per_cm3": {"600 K": 3e+20, "900 K": 8e+20}, "seebeck_coefficient_at_that_power_factor_microvolt_per_K": {"600 K": -102, "900 K": -100}}, "gap_of_these_bands_eV": 4.16}, "structure": {"cell": {"a": 3.059, "b": 9.286, "c": 4.369}, "sites": [["Al", "1a", 0, 0, 0], ["Al", "2g", 0, 0.3354, 0.0098], ["Al", "2h", 0.5, 0.1653, 0.5042], ["O", "1b", 0, 0.5, 0.8452], ["O", "2h", 0.5, 0.3075, 0.2291], ["N", "1c", 0.5, 0, 0.2529], ["N", "2g", 0, 0.1696, 0.7497]], "relaxed_in": "r²SCAN", "starting_structure": "a calculated one from the Alexandria database"}, "ground_state": {"method": "r²SCAN", "program": "dft", "energy_above_hull_meV_per_atom": 117, "magnetic_order": "none"}, "notes_on_the_results": {"notes": ["The bands have a gap of 4.16 eV, against a gap of 4.16 eV without spin–orbit coupling.", "Within 0.3 eV of their bottom, the conduction bands have minima at the zone-boundary point k = (0.5, 0.5, 0) (one valley) and at Γ (one valley, 0.04 eV higher). Here k is in the reciprocal axes of the conventional cell. Valleys with a barrier of under 15 meV between them count as one. Where two bands cross, the interpolation can make the crossing look like a valley.", "The sums count the calculated bands' states within 1.2 eV of the band edges, with BoltzTraP2's limit on the Fermi function's argument (fd._FD_XMAX) set to 60. For the second set, our script finds the mean squared velocity at each energy in bins of 0.005 meV, on up to eight randomly shifted k-meshes.", "BoltzTraP2 interpolated the bands from 558 k-points that symmetry leaves distinct, and misses further points near the edges by about 1 meV. The crystal's lattice planes lie up to 9.3 Å apart, so each k-point near a band edge was put on a line of 12 across the zone, at right angles to those planes. As a check, the sums were repeated with lines of half as many, and with a Fourier series that is smoother from one line to the next, each time with other random shifts. That changes the given tables of Seebeck coefficients and conductivities by 2% or less, with a coefficient's size taken as at least 86 μV/K and at most 500.", "The highest power factor is sought among the dopings of 10¹⁷ to 10²¹ per cm³ that give the coefficient the carriers' own sign, and leave the Fermi level within 0.5 eV of the gap. At 600 and 900 K its coefficient is under 100 μV/K in size, so the carriers' own conduction of heat would leave a poor thermoelectric."]}, "run_times": {"this_property": ["r²SCAN+SOC single point with band energies, 3 runs (11 atoms, 72 k-points): from 8 s (bands at 70 k-points) to 17 s (bands at 152 k-points) on 16 vCPUs (AMD EPYC), summing to 35 s.", "r²SCAN+SOC single point with band energies, 2 runs (11 atoms, 72 k-points, bands at 162 k-points): 42 s to 3.0 min each on 4 vCPUs (Intel Xeon).", "BoltzTraP2, band interpolation and Boltzmann transport, 3 runs (11 atoms, 16 bands): from 36 s (558 irreducible k-points) to 38 s (383 irreducible k-points) on 4 vCPUs (AMD EPYC), summing to 1.9 min.", "BoltzTraP2, band interpolation and search for valleys (11 atoms, 16 bands, 240 irreducible k-points): 3 s on 4 vCPUs (Intel Xeon).", "Together these used 32 vCPU-minutes."]}}